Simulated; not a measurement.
{"formula": "Sr2Rh4IrSn3", "space_group": "P-4m2", "property": "Bader charges", "method": {"name": "r²SCAN, with Bader's analysis of the density", "program": "our DFT code", "known_error": "In our tests on over 100 crystals, our DFT code's and VASP's mean charges of an element differed by 0.01 e in the median, and by about 0.3 e at most, in perchlorates, where our DFT code's match a calculation with all the electrons."}, "notes": ["Sites are numbered by element in the order of the structure's list, and are given only where an element's atoms differ by 0.05 e or more.", "A Bader charge is not an oxidation state: in a salt it's usually smaller, and in an alloy it also counts how the atoms share the space.", "Our own script averages the atoms' charges, and gives any maximum of the density on a bond between two like atoms of a non-metal or metalloid to those atoms.", "Electrons between the atoms, as in an electride, count as an atom's unless the density has a maximum there.", "The values leave out spin–orbit coupling."], "values": {"mean_charges_e": {"Sr": 1.42, "Rh": -0.78, "Ir": -0.64, "Sn": 0.3}, "charges_of_unlike_sites_e": {"Sn1": 0.51, "Sn2": 0.2}, "mean_basin_volumes_Å3": {"Sr": 18.3, "Rh": 22.2, "Ir": 23.3, "Sn": 21.4}}, "structure": {"cell": {"a": 4.45, "c": 10.748}, "sites": [["Sr", "2g", 0, 0.5, 0.2532], ["Rh", "1a", 0, 0, 0], ["Rh", "1b", 0.5, 0.5, 0], ["Rh", "2g", 0, 0.5, 0.6238], ["Ir", "1c", 0.5, 0.5, 0.5], ["Sn", "1d", 0, 0, 0.5], ["Sn", "2g", 0, 0.5, 0.8709]], "relaxed_in": "r²SCAN", "starting_structure": "a calculated one from the Alexandria database"}, "ground_state": {"method": "r²SCAN", "program": "our DFT code", "energy_above_hull_meV_per_atom": 67, "magnetic_order": "none"}, "run_times": {"this_property": ["Our DFT code, r²SCAN single point with Bader charges (10 atoms, 384 k-points): 43 s on 4 vCPUs (AMD EPYC)."]}}